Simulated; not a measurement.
{"formula": "SrNi2IrGa4", "space_group": "R-3m", "property": "electric field gradients and quadrupole couplings", "method": {"name": "r²SCAN", "program": "our DFT code", "known_error": "These runs use's own PAW data, which differ from the ground state's."}, "notes": ["The gradients are for atoms at rest. Vzz is the tensor's principal value of largest size. A coupling is the size of eQVzz/h, for the isotope's tabulated quadrupole moment Q (Stone, IAEA, INDC(NDS)-0833, 2021). A site's number counts its element's sites in the structure's order.", "Spin–orbit coupling is left out, which can move the gradients at and beside Ir. In our tests it moved some heavy elements' by next to nothing, and Bi's in Bi₂Se₃ by over half."], "caution": "Some of these results are doubtful; see the notes after them.", "values": {"sites": {"Sr": {"Vzz_1e21_V_per_m2": -0.03}, "Ni": {"Vzz_1e21_V_per_m2": -1.34, "asymmetry": 0.0, "isotope": "61Ni", "quadrupole_coupling_size_MHz": 5.25, "highest_NQR_line_MHz": 2.63}, "Ir": {"Vzz_1e21_V_per_m2": -3.71, "asymmetry": 0.0, "Vzz_axis": "along c (towards a neighbouring Ga)", "isotope": "191Ir", "quadrupole_coupling_size_MHz": 73.3, "highest_NQR_line_MHz": 36.6}, "Ga1": {"Vzz_1e21_V_per_m2": 8.62, "asymmetry": 0.0, "isotope": "69Ga", "quadrupole_coupling_size_MHz": 35.6, "highest_NQR_line_MHz": 17.8}, "Ga2": {"Vzz_1e21_V_per_m2": -6.99, "asymmetry": 0.0, "isotope": "69Ga", "quadrupole_coupling_size_MHz": 28.9, "highest_NQR_line_MHz": 14.5}}}, "structure": {"cell": {"a": 4.094, "c": 28.516}, "sites": [["Sr", "3a", 0, 0, 0], ["Ni", "6c", 0, 0, 0.2232], ["Ir", "3b", 0, 0, 0.5], ["Ga", "6c", 0, 0, 0.1311], ["Ga", "6c", 0, 0, 0.409]], "relaxed_in": "r²SCAN", "starting_structure": "a calculated one from the Alexandria database"}, "ground_state": {"method": "r²SCAN", "program": "our DFT code", "energy_above_hull_meV_per_atom": 101, "magnetic_order": "none"}, "notes_on_the_results": {"notes": ["By Löwdin's projections in our DFT code, Ir's d orbitals hold 8.15 electrons, and dxy + dx²−y² − (dxz + dyz)/2 − dz² is +0.08, with z along the axis of Vzz. These counts move charge from anions to cations, so they compare only between sites with like neighbours, and to about 0.03 electron. A positive imbalance makes Vzz more positive, but uneven p orbitals, which aren't counted, often outweigh it.", "The gradient at Ir is less sure than the known error says.", "The gradient at Ni is less sure than the known error says. In our repeats of gradients over 0.3 × 10²¹ V/m² that passed our other checks, our DFT code's and VASP's sizes differed by over a quarter at 17 of 48 sites of Ni, against 4% of the sites of most other elements.", "At Sr, Ni, Ga1 and Ga2, a coarser mesh of k-points may change the gradient by up to a quarter, or by 0.04 × 10²¹ V/m² where it is small.", "At Sr the asymmetry comes out as 0.00, and 87Sr's coupling and highest NQR line as 0.236 and 0.039 MHz. Only Vzz is given as a value, and it shows only that the gradient is near zero, since in a metal so small a one may be mostly the k-mesh's noise."]}, "run_times": {"this_property": ["Our DFT code, r²SCAN single point with electric field gradients (8 atoms, 3,267 k-points): 49 s on 4 vCPUs (Intel Xeon).", "Our DFT code, r²SCAN single point with electric field gradients on a coarser k-mesh as a check (8 atoms, 1,728 k-points): 33 s on 4 vCPUs (Intel Xeon).", "Our DFT code, r²SCAN single point (8 atoms, 722 k-points): 25 s on 4 vCPUs (AMD EPYC).", "Together these used 7.1 vCPU-minutes."]}}